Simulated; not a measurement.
{"formula": "Ca4BiNSe", "space_group": "Cmcm", "property": "orbital make-up of the electronic states", "method": {"name": "r²SCAN+rVV10, with Löwdin's projections of the states", "program": "our DFT code", "known_error": "In our tests on 61 crystals, our DFT code and VASP agreed within 0.05 eV on a centre and 1 point on a share nine times in ten, but another choice of orbitals often changes a share by 10 to 60% of itself, and typically moves a centre by 0.1 eV, or by 0.3 for an early metal's d and 0.7 for a metal's p."}, "notes": ["Our DFT code projects the states on free atoms' orbitals, made orthogonal by Löwdin's method, and our own script averages over energy, so counts and shares are approximate.", "A shell's centre is the mean energy of the middle 80% of its filled states, over all its element's atoms, and its marks are the means around their 10% and 90% points. Its count includes its share of the bonds, so a formally empty shell has one too.", "What a shell has below the lowest energy that is counted, as in the 2s bands of N, O and F, is left out, so its count can be short.", "Energies are from the valence-band top, and states are counted down to −12 eV, or −17 for Bi 6s. A shell may have gaps between its marks, so its centre is a mean and needn't be a level. Weight in a distant band can pull a mark far out, and the centre too.", "The shares of the highest filled and the lowest empty state are means over any states that are degenerate with them. Those within 0.3 eV can differ, since a flatter band nearby can outweigh that state.", "The rest of the states lies in shells that aren't named, such as most elements' outer s, or in no orbital, as between the atoms. Most metals' empty p shells aren't projected on, so their neighbours' counts and shares take in part of that weight.", "The empty d shell of Ca is projected on for the shares, and not for the counts.", "The d shell of Ca is wide enough to take in part of the neighbours' states, so its weight in the filled states can be too high.", "These states are calculated without spin–orbit coupling, which would split Bi 6p and Se 4p.", "The remaining notes are on the crystal's structure and ground state.", "Without spin–orbit coupling, the gap in r²SCAN+rVV10 of a compound of Pb, Bi or Po can be far wider than the real one, as it is in PbTe and Bi₂Te₃.", "With spin–orbit coupling a gap in r²SCAN+rVV10 is usually too narrow, so it needn't be nearer the real one than the gap without."], "structure": {"cell": {"a": 6.67, "b": 15.609, "c": 6.694}, "sites": [["Ca", "4c", 0, 0.0895, 0.25], ["Ca", "4c", 0, 0.4051, 0.25], ["Ca", "8d", 0.25, 0.25, 0], ["Bi", "4c", 0, 0.6046, 0.25], ["N", "4c", 0, 0.247, 0.25], ["Se", "4c", 0, 0.8877, 0.25]], "relaxed_in": "r²SCAN+rVV10", "starting_structure": "a calculated one from the Alexandria database"}, "values": {"filled_shells": {"Bi 6s": {"electrons_per_atom": 1.8, "centre_eV": -10.08, "lower_mark_eV": -10.2, "upper_mark_eV": -9.9}, "Bi 6p": {"electrons_per_atom": 5.0, "centre_eV": -1.43, "lower_mark_eV": -2.7, "upper_mark_eV": -0.7}, "N 2p": {"electrons_per_atom": 4.9, "centre_eV": -1.61, "lower_mark_eV": -2.6, "upper_mark_eV": -0.8}, "Se 4p": {"electrons_per_atom": 5.4, "centre_eV": -3.19, "lower_mark_eV": -3.7, "upper_mark_eV": -1.9}}, "shares_within_0.3_eV_of_the_valence_band_top_percent": {"Bi 6p": 47, "N 2p": 35, "Ca 3d": 8, "Se 4p": 7, "the rest": 3}, "shares_within_0.3_eV_of_the_conduction_band_bottom_percent": {"Ca 3d": 86, "Bi 6p": 2, "Se 4p": 1, "the rest": 11}, "shares_of_the_highest_filled_state_percent": {"Bi 6p": 47, "N 2p": 41, "Se 4p": 7, "Ca 3d": 2, "the rest": 3}, "shares_of_the_lowest_empty_state_percent": {"Ca 3d": 89, "the rest": 11}}, "ground_state": {"method": "r²SCAN+rVV10", "program": "our DFT code", "energy_above_hull_meV_per_atom": 92, "magnetic_order": "none"}, "run_times": {"this_property": ["Our DFT code, r²SCAN+rVV10 single point with density of states, 2 runs (14 atoms, 4×4×4 k-mesh, 9×9×9 k-mesh for the density of states): 33 to 34 s each on 16 vCPUs (AMD EPYC).", "Of these, the runs added for the analysis of the shells (methods run: r²SCAN+rVV10) used 9.1 vCPU-minutes.", "Of these, the runs added for the analysis of the band edges (methods run: r²SCAN+rVV10) used 8.8 vCPU-minutes.", "A calculation may also rest on runs that weren't added for it."]}}